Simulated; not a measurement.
{"step": "Hf(NH3)Cl2* → Hf(NH2)Cl2* + H*", "face": "HfN(100)", "about": "Part of a network of reactions for the thermal atomic layer deposition of HfN on itself. The slab was cut from the crystal at rev-vdW-DF2's lattice (a = 4.529 Å), and is 6.9 Å thick, with its lowest 50% of atoms held and Hf and N outermost. In rev-vdW-DF2 it had the lowest surface energy of 6 endings with the film's own formula, of 6 low-index faces that aren't polar, each in its smallest cell. In rev-vdW-DF2's tests of this slab with Cl, CO and an adatom, a finer k-mesh than the energies' moved an energy of adsorption by up to 0.02 eV (1.1%), a wider cell (where the site was the same) by 0.01 eV (0.6%), and more held layers by 0.07 eV (3.0%), where the percentages are of those energies' mean size. Its low work function can bring the program's warning of density in the vacuum, but 7.5 Å more vacuum moved the energies of NH₃, NH₂ and Br by at most 0.001 eV (0.1% of their binding). Vibrations are taken on a rigid slab, so by the reduced mass the stretch of a bond to one of its N, other than H's, can be a quarter or more too low.", "method": "Plane-wave PAW DFT in our DFT code. rev-vdW-DF2 made the structures and vibrations, from starts that learned potentials proposed, and r²SCAN+rVV10, optB88-vdW and RPBE are single points on those structures. optB88-vdW is close kin to rev-vdW-DF2, so their agreement shows little, and RPBE has no dispersion, so it binds large fragments too weakly. A star marks what is adsorbed. Each fragment is alone in its cell on a clean face, where a film that grows is crowded and rough. Energies are electronic, with no zero-point energy unless they say so. The slab is Hf40N40, with its lowest 40 atoms held, in a cell of 1.03 nm² by 25 Å, with a dipole correction. Its k-mesh is 2×2 shifted for structures and 3×3 for energies, which are extrapolated from a Gaussian smearing of 0.2 eV. Each energy had a search for lower electronic states. rev-vdW-DF2's also tested for a magnet, and the other methods have spin only where it found one. Wavenumbers are with the slab held still, so by the reduced mass the stretch of a bond to one of its atoms is too low, by up to about half where that atom is much the lighter. Reactants and products are each at their lowest found, and apart, from runs that aren't among those timed here. Atoms count as bonded within 1.22 times the sum of their covalent radii plus 0.1 Å, and hollows of different stacking aren't told apart.", "search": "The learned potential PET-MAD began 18 scans and 40 guesses with the bonds half made, and refined the lowest, which it also tried at 24 other places. Another learned potential climbed from 32 copies of the lowest tops. DFT tried 2 of the lowest paths, and a lower one may exist. Moves between sites and conformers are taken to be faster than the step. One calculator jumped between all these structures, which is the likely cause of any warning on its trajectory's energy.", "known_errors": ["Against 15 barriers of small molecules on Ru, Rh, Ir and NiAl, derived from measurements (three are those of functionals that match molecular beams, one of them RPBE), the mean absolute error was 0.41 eV (46% of the mean size) in rev-vdW-DF2, 0.50 (55%) in r²SCAN+rVV10, 0.35 (39%) in optB88-vdW and 0.16 (18%) in RPBE. On average rev-vdW-DF2 put the 7 from the gas 0.56 eV (77%) too low, the 5 splittings on the surface 0.29 eV (31%) too low and the 3 recombinations 0.28 eV (22%) too high. In rev-vdW-DF2, 29 differences between them of over 0.2 eV (0.87 on average) were 58% off, and 86% had the right sign. So rev-vdW-DF2 missed our pass mark (0.2 eV and 25%, with differences under 50% off and 85% right in sign). RPBE met it. Trends between faces are barely tested. No measured case had a halogen, a precursor or a large ligand, or was on Mo or a silicide.", "In all 26 whole reactions that were checked against tabulated enthalpies (of metal halides, carbonyls and RuO₄), all four methods put the way from the gaseous precursor to the film too far uphill, by a mean 1.6 to 1.9 eV a molecule (47% to 57% of the mean size). Their spread doesn't show this error, and how it's shared among the steps is unknown.", "A random 162 steps were searched again on PET-MAD alone, about three times as hard and from another seed. In rev-vdW-DF2 its top was over 0.1 eV lower (about 14% of a typical barrier) in 24, and that much higher in 11. Only 10 of the lower ones were converged saddles that lead to the products, and those were at most 0.5 eV lower.", "As a test of the program alone, VASP made r²SCAN+rVV10 single points on the same structures for 1099 steps of smaller fragments without spin. Its barriers differed from our DFT code's by a mean 0.004 eV (0.6% of their mean size), and by at most 0.03."], "outcome": "The top is a saddle that was converged on DFT's forces, with a negative curvature along its mode. DFT relaxations from its two sides gave the structures before and after it. Those could stop at 0.05 eV/Å, so either may be a shelf and no true minimum.", "top_above_the_reactants_eV": {"rev-vdW-DF2": 0.63, "r²SCAN+rVV10": 0.66, "optB88-vdW": 0.64, "RPBE": 0.69, "range": "0.06 eV, 9% of their mean size (0.03 eV without RPBE)"}, "reaction_energy_eV": {"rev-vdW-DF2": -0.9, "r²SCAN+rVV10": -1.22, "optB88-vdW": -1.03, "RPBE": -0.79, "range": "0.43 eV, 44% of their mean size (0.32 eV without RPBE)", "signs": "agree"}, "rates": {"about": "By transition-state theory, at kT/h over the highest in free energy of the top and the two sides, with no tunnelling, diffusion or count of equivalent paths. Where two fragments meet, a constant is per site, and is to be multiplied by both coverages. The adsorbate's atoms vibrate harmonically on a rigid slab, with imaginary modes and those under 50 cm⁻¹ raised to that, which understates the entropy of what is loosely bound.", "°C": [200, 300, 400], "forward": {"rev-vdW-DF2_zero_point_change_to_the_top_eV": -0.17, "rev-vdW-DF2_prefactor_over_the_top_at_300_°C_per_s": "7.9e+11", "log10_rate_constant_per_s": {"rev-vdW-DF2": [7.0, 7.9, 8.5], "r²SCAN+rVV10": [6.7, 7.6, 8.3], "optB88-vdW": [6.9, 7.8, 8.4], "RPBE": [6.4, 7.4, 8.1], "range": [0.6, 0.5, 0.4], "range_without_RPBE": [0.3, 0.3, 0.2]}}, "backward": {"rev-vdW-DF2_zero_point_change_to_the_top_eV": 0.0, "rev-vdW-DF2_prefactor_over_the_top_at_300_°C_per_s": "1.1e+13", "log10_rate_constant_per_s": {"rev-vdW-DF2": [-3.3, -0.4, 1.6], "r²SCAN+rVV10": [-7.0, -3.4, -1.0], "optB88-vdW": [-4.8, -1.7, 0.5], "RPBE": [-2.7, 0.1, 2.0], "range": [4.3, 3.5, 3.0], "range_without_RPBE": [3.7, 3.0, 2.6]}}}, "in_rev-vdW-DF2": {"apart": {"Hf(NH3)Cl2*": "Hf to 4 Hf and 1 N; Cl to 1 Hf (×2)", "Hf(NH2)Cl2*": "Hf to 4 Hf and 1 N; Cl to 1 Hf (×2); N to 1 Hf", "H*": "H to 1 Hf"}, "along_the_path": {"before": {"eV_against_the_top_on_the_structures_mesh": -0.61, "parting_N4–H6_Å": 1.03, "bonded": "Hf to 4 Hf and 1 N; Cl to 1 Hf (×2)"}, "top": {"eV_against_the_top_on_the_structures_mesh": 0.0, "parting_N4–H6_Å": 1.38, "bonded": "Hf to 4 Hf and 1 N; Cl to 1 Hf (×2)"}, "after": {"eV_against_the_top_on_the_structures_mesh": -1.8, "parting_N4–H6_Å": 3.66, "bonded": "Hf to 4 Hf and 1 N; Cl to 1 Hf (×2); H to 1 Hf"}}, "at_the_top": {"bonds_to_the_slab_Å": {"Hf1–N(s)": [2.17], "Hf1–Hf(s)": [3.06, 3.19, 3.19, 3.33], "Cl2–Hf(s)": [2.62], "Cl3–Hf(s)": [2.62]}, "own_bonds_Å": {"Hf1–Cl2": 2.49, "Hf1–Cl3": 2.49, "Hf1–N4": 2.19, "N4–H5": 1.02, "Hf1–H6": 1.99, "N4–H7": 1.02}, "bader_charge_e": -0.42, "bader_charges_e": {"Hf1": 1.49, "Cl2": -0.72, "Cl3": -0.72, "N4": -1.13, "H5": 0.36, "H6": -0.06, "H7": 0.36}, "work_function_eV": {"clean": 2.87, "with_it": 3.21}, "d_band_centre_of_the_bonded_atoms_when_clean_eV": 1.44, "largest_move_of_a_slab_atom_Å": 0.14, "wavenumbers_cm-1": "1286i 64 67 76 93 125 130 150 198 198 265 269 405 468 518 681 1097 1429 1519 3382 3483", "structure_Å": "Hf1 0.00 0.00 2.16; Cl2 -2.26 0.97 2.57; Cl3 2.13 -1.22 2.57; N4 0.61 1.23 3.87; H5 0.03 1.94 4.32; H6 0.86 1.74 2.61; H7 1.53 1.19 4.32; Hf(s) 0.96 1.93 -0.01; Hf(s) 1.98 -1.18 -0.04; Hf(s) -2.13 0.88 -0.04; Hf(s) -1.12 -2.23 -0.05; N(s) -0.07 -0.15 0.00"}}, "run_times": ["a search for a fragment's poses with the learned potential PET-MAD (87 atoms): 412 s on 16 vCPUs (AMD EPYC).", "a search for a step's saddles with the learned potential PET-MAD (87 atoms): 2,406 s on 16 vCPUs (Intel Xeon).", "rev-vdW-DF2 search for a saddle and its ends in our DFT code, with the learned potential PET-MAD choosing the steps (87 atoms): 3,139 s on 16 vCPUs (Intel Xeon).", "rev-vdW-DF2 relaxation of a slab in our DFT code (80 atoms): 41 s on 16 vCPUs (AMD EPYC).", "rev-vdW-DF2 single point on a slab in our DFT code, with a search for lower electronic states, 3 runs (80 to 87 atoms): 50 to 940 s each on 16 vCPUs (AMD EPYC, Intel Xeon).", "r²SCAN+rVV10 single point on a slab in our DFT code, with a search for lower electronic states, 2 runs (80 to 87 atoms): 185 to 222 s each on 16 vCPUs (AMD EPYC).", "optB88-vdW single point on a slab in our DFT code, with a search for lower electronic states, 2 runs (80 to 87 atoms): 68 to 93 s each on 16 vCPUs (AMD EPYC, Intel Xeon).", "RPBE single point on a slab in our DFT code, with a search for lower electronic states, 2 runs (80 to 87 atoms): 60 to 62 s each on 16 vCPUs (AMD EPYC).", "searches for saddles and their ends with a learned potential, and not DFT (87 atoms): 5 s on one shared H100.", "rev-vdW-DF2 force constants of an adsorbate by finite differences in our DFT code, 2 runs (87 atoms): 1,079 to 1,159 s each on 16 vCPUs (AMD EPYC, Intel Xeon)."]}